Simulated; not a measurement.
{"formula": "CuTcBr6", "space_group": "C2/m", "property": "magnetic ground state among collinear orders", "method": {"name": "r²SCAN+U+rVV10 (U = 3 eV on Cu)", "program": "dft", "known_error": "It can choose the wrong order, or give one to a crystal that really has none, and on three antiferromagnets of divalent Cu in our tests, r²SCAN with a U made the strongest coupling 1.3 to 1.9 times the measured one. Its competing phases and elements may have used any of our builds. Put on one zero, their energies agreed within 0.13 meV per atom in nine of ten, but about one magnetic run in fifty ended in another state."}, "notes": ["The moments are spins alone, and a site's is that within a sphere whose radius is about 0.4 of its atom's shortest bond. That holds only a third to three quarters of a 4d or 5d ion's spin.", "A label such as Br1 counts that element's sites, in the structure's order."], "caution": "Some of these results are doubtful; see the notes after them.", "structure": {"cell": {"a": 6.566, "b": 10.886, "c": 6.58, "beta": 113.95}, "sites": [["Cu", "2a", 0, 0, 0], ["Tc", "2d", 0, 0.5, 0.5], ["Br", "4i", 0.2768, 0, 0.7248], ["Br", "8j", 0.2392, 0.1587, 0.2424]], "relaxed_in": "r²SCAN+U+rVV10 (U = 3 eV on Cu)", "starting_structure": "a calculated one from the Alexandria database"}, "values": {"magnetic_order": "antiferromagnetic", "kind_of_order_is_decided_in_this_method": true, "net_moment_μB_per_formula_unit": 0.0, "site_moments_μB": {"Cu": [0.45, -0.45], "Tc": [2.08, -2.08], "Br1": [0.08, -0.08], "Br2": [0.09, -0.09]}, "list_of_orders": [{"order": "the ground state's order (spins opposed in half of the Cu–Tc pairs at 3.58 Å, half at 5.49 Å, half of the Cu–Cu pairs at 6.40 Å and all of the Cu–Tc pairs at 6.40 Å)", "energy_meV_per_magnetic_atom": -14.4}, {"order": "spins opposed in half of the Cu–Tc pairs at 3.58 Å, all at 5.49 Å, 1/4 of the Cu–Cu pairs at 6.40 Å and 3/4 of the Cu–Tc pairs at 6.40 Å", "energy_meV_per_magnetic_atom": -13.8}, {"order": "spins opposed in half of the Cu–Tc pairs at 3.58 Å, none at 5.49 Å, 3/4 of the Cu–Cu pairs at 6.40 Å and 3/4 of the Cu–Tc pairs at 6.40 Å", "energy_meV_per_magnetic_atom": -12.8}, {"order": "parallel spins", "energy_meV_per_magnetic_atom": 0}, {"order": "Cu opposed to Tc (spins opposed in all of the Cu–Tc pairs at 3.58 Å, all at 5.49 Å, none of the Cu–Cu pairs at 6.40 Å and all of the Cu–Tc pairs at 6.40 Å)", "energy_meV_per_magnetic_atom": 3.0}]}, "ground_state": {"method": "r²SCAN+U+rVV10", "program": "dft", "energy_above_hull_meV_per_atom": 35}, "notes_on_the_results": {"notes": ["By their coarse meshes of k-points, the list's energies can be several meV off.", "Spins are opposed in half of the Cu–Tc pairs at 3.58 Å. The spins form (120) layers 2.0 Å apart, two up and two down. The pairs that Br bridges at over 140° are Cu–Br–Tc at 5.51 Å (180°), half opposed.", "This is the lowest state found from 18 collinear starts. The list's distances and energies, per Cu or Tc atom, are from rougher runs with fewer k-points, on the structure relaxed from parallel spins. With the two compared states relaxed and with the full k-points, this state lies 16.3 meV per Cu or Tc atom below parallel spins. The list leaves out further states, from −10.8 up.", "The electrons with a U may settle in several states, and this is the lowest that a search found in this cell.", "The crystal has moments on Tc, which has no U, and in our tests on such compounds so narrow a gap in r²SCAN+U+rVV10 was typically a seventh of HSE06's."]}}